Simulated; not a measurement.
{"material": "amorphous Sr₀.₈Ti₀.₂O₁.₂ on GaN", "family": "amorphous insulators on GaN and silicon carbide", "design": {"channel": "GaN", "host": "Sr", "guest": "Ti", "share": 0.2, "nitrogen": 0}, "what": "band alignment of amorphous Sr₀.₈Ti₀.₂O₁.₂ on GaN(0001)", "method": "The line-up is the mean of 10 stacks in r²SCAN, and the insulator's edges are the median of 6 vibrating cells in dielectric-dependent PBE0. All were quenched with the learned potential PET-MAD. The channel's edges are HSE06's, with spin–orbit coupling. The code is our DFT code, but for the channel's lattice and spin–orbit shift and the permittivity, which are VASP's. The interfaces are abrupt, with no interlayer. A stack has a gap if r²SCAN gives it over 0.3 eV at its one k-point. The others are averaged in, and the barriers are unsound if they are the majority. The optical permittivity is from r²SCAN in VASP.", "check_against_measurements": {"summary": "Barriers for holes were compared with 18 photoemission values from three groups, mostly of simple oxides on GaN. A change of insulator within one group's values was 0.63 eV off, against 1.03 eV for predicting no change, but among the metal oxides alone it was hardly better than predicting no change. Barriers for electrons failed the same check (1.6 eV off, no better than no change), and oxynitrides, the interface's own dipole and the other properties are unchecked.", "properties": {"barrier for holes": {"bar": "missed, with an error in a change of 0.63 eV, where 0.5 was allowed and predicting no change gives 1.03", "least_change_taken_as_resolved": "0.65 eV"}}, "failed": {"barrier for electrons": "an error in a change of 1.63 eV, against a bar of 0.50 and 1.60 for predicting no change"}}, "known_limit": "Against 12 measured cases on GaN and SiC, ten of this method's conduction edges were within about 0.8 eV, as often high as low. MgO's was about 3 eV too low, and that of an oxide of Al and Ti 1.5 eV too high. So a change in the barrier for electrons between insulators was no better than predicting none.", "caveats": ["By our own rule, a cell is partly crystallised if its cations' strongest Bragg peak is over half a perfect crystal's. Glassy ones have 0.15 to 0.4 of it, and some lie between.", "The hybrid's gaps of these glasses can miss those of real films by about 2 eV either way. Silica's is 9.9 eV against a measured 8.9 (Afanas'ev and Stesmans, 2000), and MgO's barriers on GaN are 2.3 eV for holes and 0.1 for electrons, against a measured 1.2 and 2.8 (Supardan and colleagues, 2019)."], "percent_of_stacks_with_a_gap": 90.0, "channel_gap_ev": 3.154, "values": {"electron_barrier_ev": 1.675, "hole_barrier_ev": 0.203, "insulator_gap_ev": 5.032, "density_g_cm3": 4.059, "optical_permittivity": 3.249}, "standard_errors_of_sampling": {"electron_barrier_ev": 0.094, "hole_barrier_ev": 0.108, "insulator_gap_ev": 0.061, "density_g_cm3": 0.05, "optical_permittivity": 0.037}, "partly_crystallised_but_counted_with_the_rest": {"stacks": "0 of 10", "cells_of_the_glass": "0 of 6"}, "definitions": "The barrier for holes is the channel's valence edge less the insulator's, and that for electrons is the insulator's conduction edge less the channel's. By our own rule, the glass's valence edge passes over one filled level for every 20 anions, which in oxides usually puts it 0.2 to 0.7 eV under the highest, and with nitrogen can put it further. Its conduction edge passes over up to as many empty levels that are spread over fewer than ten atoms.", "run_times": ["r²SCAN and HSE06 on the channel's crystal in our DFT code (4 atoms): 11 s on 16 vCPUs (Intel Xeon).", "melt, quench and vibrations of the glass with PET-MAD, 6 runs (99 atoms): 885 to 2,100 s each on 4 vCPUs (AMD EPYC, Intel Xeon).", "r²SCAN relaxation of the glass in our DFT code, 6 runs (99 atoms): 234 to 1,157 s each on 16 vCPUs (AMD EPYC, Intel Xeon).", "levels of the glass in our DFT code, once with HSE06 and twice with dielectric-dependent PBE0, 6 runs (99 atoms): 271 to 431 s each on 16 vCPUs (AMD EPYC).", "melt and quench of the insulator on the channel with PET-MAD, 10 runs (287 atoms): 974 to 1,603 s each on 16 vCPUs (AMD EPYC, Intel Xeon).", "r²SCAN relaxation of the stack in our DFT code, 10 runs (377 atoms): 623 to 3,344 s each on 16 vCPUs (AMD EPYC, Intel Xeon)."]}